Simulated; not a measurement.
{"formula": "Cs2Yb2AsP", "space_group": "P4mm", "property": "optical response and colour of a metal", "method": {"name": "r²SCAN+rVV10", "program": "dft", "known_error": "In our tests on 21 metals, its reflectance near 633 nm missed the measured one by 4 percentage points in the median, but by 19 to 28 in copper, TiN and AuAl₂, and in an earlier test by 38 in VN."}, "notes": ["The spectrum is that of independent particles, without local fields or spin–orbit coupling. The free electrons' damping isn't calculated, but taken as 0.1 eV. The transitions between bands are smeared by 0.1 eV, and their lifetimes, which would smooth peaks and dips, are left out.", "A reflectance is a flat surface's at normal incidence, and the colour is that of its mirror reflection in daylight. They and ε are means over polarisations. The film is free-standing and has that mean ε, and the sunlight is AM1.5G. The sphere is far smaller than the wavelength, and a value for a range is a mean over photon energy. The dip is the lowest clear local minimum from 390 to 750 nm, and its place is only rough.", "Correlation, which makes the electrons of a narrow f band heavier, is left out, so the real plasma energies are probably lower. r²SCAN+rVV10 misplaces the f levels of Yb, so the transitions from or to them are unreliable.", "The lowest plasmon is taken as the first energy at which ε₁ rises through zero with an ε₂ under 2, or under 5 if that zero is sharp. The strongest peak of energy loss can lie far higher.", "The remaining notes are on the crystal's structure and ground state.", "r²SCAN binds trivalent Yb too weakly, by about 0.6 eV for each Yb atom beyond its usual error, and divalent YbCl₂ by 0.4, in our tests against measurement."], "caution": "The crystal's structure or ground state is in some doubt; see the notes after the results.", "structure": {"cell": {"a": 5.021, "c": 8.169}, "sites": [["Cs", "1a", 0, 0, 0], ["Cs", "1b", 0.5, 0.5, 0.2469], ["Yb", "2c", 0.5, 0, 0.6299], ["As", "1a", 0, 0, 0.4479], ["P", "1b", 0.5, 0.5, 0.7938]], "relaxed_in": "r²SCAN+rVV10", "starting_structure": "a calculated one from the Open Quantum Materials Database"}, "values": {"unscreened_plasma_energy_of_free_electrons_eV": 0.71, "least_unscreened_plasma_energy_over_polarisations_eV": 0.53, "polarisation_of_plasmon_and_onset": "across c", "lowest_plasmon_eV": 6.97, "interband_onset_eV": null, "reflectance_percent": {"450 nm": 25, "550 nm": 21, "633 nm": 17, "650 nm": 16}, "permittivity_at_633_nm": {"ε1": 5.5, "ε2": 1.0}, "dip_in_reflectance": {"wavelength_nm": 670, "reflectance_percent": 15}, "interband_ε2": {"0.5 eV": 2.3, "0.75 eV": 5.2, "1 eV": 7.1, "1.25 eV": 3.7, "1.5 eV": 3.0, "2 eV": 1.0, "3 eV": 3.9, "5 eV": 6.6}, "colour_CIELAB": {"L*": 53, "a*": -3, "b*": -8, "C*": 8}, "sunlight_absorbed_by_an_opaque_piece_percent": 77, "daylight_through_a_10_nm_film_percent": 78, "width_of_hyperbolic_range_eV": 0.0, "absorption_of_a_small_sphere_in_water_um2_per_um3": {"400 to 700 nm": 4.6, "700 to 1350 nm": 6.2}, "mean_interband_ε2_from_800_to_2500_nm": 4.7}, "ground_state": {"method": "r²SCAN+rVV10", "program": "dft", "energy_above_hull_meV_per_atom": 42, "magnetic_order": "none"}, "notes_on_the_results": {"notes": ["The free electrons' plasma energy is 0.71 eV (0.8 across c and 0.5 along c). The plasmon is given for light polarised across c, where the crystal conducts best. That polarisation's ε₁ first rises through zero at 0.22 eV, but with an ε₂ of 6.5 that is too damped to count as a plasmon. The lowest zero that is sharp, or has little loss, is the plasmon at 6.97 eV. By axis, the lowest plasmons are: 6.97 eV (a zero at 0.22 eV is too damped) across c and 5.01 eV (a zero at 0.13 eV is too damped) along c.", "Up to 8 eV, the mean ε₂ of the transitions between bands has local peaks of 7.3 at 1.0 eV, 8.9 at 3.8 eV and 10 at 4.5 eV. For light polarised across c, the ε₂ of the transitions between bands is already over 1 at 0.3 eV, the lowest energy that is looked at, so no onset is given. A clear window, in which it stays under 1 just above the plasmon, is looked for only where the plasmon lies under 5 eV.", "Between 0.5 and 5 eV, a small sphere of it in water absorbs with its most prominent peak at 4.08 eV, where its cross-section for each volume is 35 μm² per μm³ and ε is −0.65 + 5.8i for the polarisation that absorbs most. By 5 eV that cross-section has risen further, to 71. The sphere's plasmon needs ε₁ near −3.5 and a small ε₂.", "From 5.72 eV to 6.97 eV, ε₁ is negative for one polarisation and positive for another, and that is the widest of several such stretches. But to count as hyperbolic it has to be larger in size than ε₂ in both, and no such range is 0.05 eV wide. Within that stretch it comes nearest at 6.56 eV, where ε is −0.83 + 2.6i across c and 0.27 + 3.0i along c.", "The remaining notes are on the crystal's structure and ground state.", "r²SCAN puts ytterbium's filled 4f states too high, which often closes a gap. In that functional the crystal's electrons nearly fill whole bands, so the real one may well be a semiconductor.", "Spin–orbit coupling takes the ground state's density of states at the Fermi level from 0.35 to 0.00 per eV per atom."]}, "run_times": {"this_property": ["r²SCAN+rVV10 single point with independent-particle optics (6 atoms, 294 k-points, 147-point k-mesh for the optics, 110 bands, k·p interpolation between the k-points): 71 s on 4 vCPUs (Intel Xeon)."]}}